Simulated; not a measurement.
{"formula": "Sc2V3Si4", "space_group": "P4_12_12", "property": "magnetic ground state among collinear orders", "method": {"name": "r²SCAN", "program": "dft", "known_error": "On metals of V to Ni other than oxides and halides in our tests, it told rightly whether a magnet has a net moment or is an antiferromagnet in 82 of 96, made strong magnets' net moments 14% too large on average, and gave moments to 13 of 22 that have no magnetic order. Its competing phases and elements may have used one too. Put on one zero, their energies agreed within 0.13 meV per atom in nine of ten, but about one magnetic run in fifty ended in another state."}, "notes": ["The moments are spins alone, and a site's is that within a sphere whose radius is about 0.4 of its atom's shortest bond.", "A label such as V1 counts that element's sites, in the structure's order.", "The polarisation is averaged over about 0.1 eV, and is negative since it favours the spin of the negative moments.", "Moments that are too large can reverse the polarisation's sign, as they do in iron."], "values": {"magnetic_order": "ferrimagnetic", "kind_of_order_is_decided_in_this_method": false, "net_moment_μB_per_formula_unit": 0.0, "site_moments_μB": {"V1": 0.17, "V2": -0.09}, "spin_polarisation_at_fermi_level_percent": -4}, "structure": {"cell": {"a": 6.605, "c": 12.228}, "sites": [["Sc", "8b", 0.0021, 0.3376, 0.2196], ["V", "4a", 0.1689, 0.1689, 0], ["V", "8b", 0.0084, 0.8433, 0.1236], ["Si", "8b", 0.0408, 0.294, 0.8141], ["Si", "8b", 0.1297, 0.7965, 0.9303]], "relaxed_in": "r²SCAN", "starting_structure": "a calculated one from the Materials Project"}, "ground_state": {"method": "r²SCAN", "program": "dft", "energy_above_hull_meV_per_atom": 0}, "notes_on_the_results": {"notes": ["The magnetic order is undecided, since the lowest states are too close to rank with confidence. The values are for one of them. Spins are opposed in all of the V1–V2 pairs at 2.83 Å and in all at 2.87 Å. DFT often gives a metal weak moments that the real one lacks, so this one's may not be real.", "This is the lowest state found from ten collinear starts. With the full k-points, and relaxed only where that promised a gain, the best other state, which has no moments, lies within 0.1 meV per V of it."]}}